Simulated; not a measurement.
{"formula": "PdSe", "space_group": "P4_2/mbc", "property": "the gap in a hybrid made for molecules, with unscreened exchange at long range", "method": {"name": "a long-range corrected hybrid, starting from the crystal as relaxed in r²SCAN", "program": "dft", "settings": {"hybrid": "CAM-B3LYP"}, "run_in": "CAM-B3LYP", "as_run": ["The DFT code calculated the crystal as relaxed in r²SCAN, with no atom moved, in CAM-B3LYP, which has 19% exact exchange at short range and 65% at long range, with parameters fitted to molecules."], "in_general": "CAM-B3LYP (Yanai et al., 2004) and LC-ωPBE (Vydrov and Scuseria, 2006) lack a crystal's screening. Spin–orbit coupling and zero-point motion are left out. Allowing for those, in our tests CAM-B3LYP's gaps were 1 to 3 eV too wide in semiconductors and main-group oxides, and LC-ωPBE's 4 to 5, reaching 5 and 7 with partly filled d shells. CAM-B3LYP was within about 1 eV in alkali halides and alkaline-earth fluorides. The DFT code gives the levels and the moments. Our own scripts find the band edges, taking levels between the k-mesh's points from a like hybrid of shorter range."}, "notes": ["The DFT code calculated the crystal as relaxed in r²SCAN, with no atom moved, in CAM-B3LYP, which has 19% exact exchange at short range and 65% at long range, with parameters fitted to molecules."], "structure": {"cell": {"a": 11.688, "c": 7.057}, "sites": [["Pd", "8g", 0.1128, 0.6128, 0.25], ["Pd", "8h", 0.0448, 0.1303, 0], ["Pd", "8h", 0.2314, 0.3578, 0], ["Se", "8g", 0.4036, 0.9036, 0.25], ["Se", "16i", 0.1103, 0.823, 0.2245]], "relaxed_in": "r²SCAN", "starting_structure": "a measured one from the Crystallography Open Database"}, "values": {"band_gap_by_CAM-B3LYP_in_eV": 3.33}, "notes_on_the_results": {"notes": ["Band gap (CAM-B3LYP): 3.33 eV, indirect, from Z to a point near k = (0.47, 0, 0.5). At their nearest, the two edges' k-points lie 0.25 Å⁻¹ apart. The least direct gap is 3.41 eV, at a point near k = (0.42, 0, 0.5). r²SCAN's own gap is 0.35 eV, from Γ to a point near k = (0.47, 0, 0.5), and its least direct gap is 0.50 eV. Here k is in the reciprocal axes of the conventional cell."]}, "run_times": {"this_calculation": ["CAM-B3LYP single point (48 atoms, 4 k-points): 5.6 min on 32 vCPUs (Intel Xeon).", "The DFT code, double-range-separated hybrid single point with band energies (48 atoms, 4 k-points, bands at 9 k-points): 15 min on 32 vCPUs (AMD EPYC).", "Together these used 11 vCPU-hours."]}}